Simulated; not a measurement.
{"formula": "MgPd6As2", "space_group": "C2/m", "property": "orbital make-up of the electronic states", "method": {"name": "r²SCAN, with Löwdin's projections of the states", "program": "our DFT code", "known_error": "In our tests on 61 crystals, our DFT code and VASP agreed within 0.05 eV on a centre and 1 point on a share nine times in ten, but another choice of orbitals often changes a share by 10 to 60% of itself, and typically moves a centre by 0.1 eV, or by 0.3 for an early metal's d and 0.7 for a metal's p."}, "notes": ["Our DFT code projects the states on free atoms' orbitals, made orthogonal by Löwdin's method, and our own script averages over energy, so counts and shares are approximate.", "A shell's centre is the mean energy of the middle 80% of its filled states, over all its element's atoms, and its marks are the means around their 10% and 90% points. Its count includes its share of the bonds, so a formally empty shell has one too.", "Energies are from the Fermi level, and states are counted down to −12 eV, or −17 for As 4s and As 4p. A shell may have gaps between its marks, so its centre is a mean and needn't be a level. Weight in a distant band can pull a mark far out, and the centre too.", "Densities of states are of both spins, and are converged to about 5%, except beside narrow peaks and in dips. Those at the Fermi level are averaged over about 0.1 eV, so beside a steep edge they take in its tail.", "The rest of the states lies in shells that aren't named, such as most elements' outer s, or in no orbital, as between the atoms. Most metals' empty p shells aren't projected on, so their neighbours' counts and shares take in part of that weight."], "structure": {"cell": {"a": 13.278, "b": 4.352, "c": 5.146, "beta": 111.58}, "sites": [["Mg", "2a", 0, 0, 0], ["Pd", "4i", 0.1188, 0, 0.5547], ["Pd", "4i", 0.224, 0, 0.1602], ["Pd", "4i", 0.4444, 0, 0.2016], ["As", "4i", 0.3537, 0, 0.6783]], "relaxed_in": "r²SCAN", "starting_structure": "a calculated one from the Alexandria database"}, "values": {"filled_shells": {"Pd 4d": {"electrons_per_atom": 9.3, "centre_eV": -2.87, "lower_mark_eV": -4.9, "upper_mark_eV": -1.1}, "As 4s": {"electrons_per_atom": 1.7, "centre_eV": -11.58, "lower_mark_eV": -12.9, "upper_mark_eV": -2.4}, "As 4p": {"electrons_per_atom": 3.5, "centre_eV": -4.75, "lower_mark_eV": -6.6, "upper_mark_eV": -0.8}}, "states_at_the_fermi_level_per_eV_per_atom": 0.43, "mean_states_per_eV_per_atom_in_ranges_from_the_fermi_level": {"−1.5 to 0 eV": 0.91, "−0.3 to 0 eV": 0.51, "0 to 0.3 eV": 0.37, "0 to 1.5 eV": 0.34}, "shares_at_the_fermi_level_percent": {"Pd 4d": 50, "As 4p": 26, "As 4s": 6, "the rest": 18}, "states_at_the_fermi_level_per_eV_per_atom_of_its_element": {"Pd 4d": 0.33, "As 4s": 0.11, "As 4p": 0.5}}, "ground_state": {"method": "r²SCAN", "program": "our DFT code", "energy_above_hull_meV_per_atom": 110, "magnetic_order": "none"}, "notes_on_the_results": {"notes": ["Within 1.5 eV of the Fermi level the density of states, per eV and atom and averaged over about 0.1 eV, is highest (1.78) at −1.40 eV. Within 1.5 eV of the Fermi level it is lowest (0.29) at +0.55 eV."]}, "run_times": {"this_property": ["Our DFT code, r²SCAN single point with density of states (9 atoms, 648 k-points, 3,584-point k-mesh for the density of states): 2.7 min on 16 vCPUs (Intel Xeon)."]}}